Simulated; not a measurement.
{"formula": "BaAuZn2", "space_group": "Cmcm", "property": "relaxed structure and formation energy", "method": {"name": "r²SCAN", "program": "our DFT code", "known_error": "On alloys and other crystals with few anions or none in our tests, it missed measured formation enthalpies by 0.05 eV per atom and volumes by 1.5% on average. Its competing phases and elements may have used any of our builds. Put on one zero, their energies agreed within 0.13 meV per atom in nine of ten, but about one magnetic run in fifty ended in another state."}, "notes": ["A learned potential took the relaxation's first steps, and DFT finished it. No distortion of lower symmetry was looked for, except any that an order of spins or orbitals brings, so the crystal may be unstable against one.", "The values with spin–orbit coupling rest on a further run, with no atom moved. All the others leave it out. In our tests on six compounds, our DFT code and VASP differed by 0.01 eV per atom on average in the coupling's effect on the formation energy.", "The hull is built from a list of measured and predicted phases of these elements, in the same method. Most of those were relaxed by a learned potential and then loosely by DFT, which in a few left the potential's cell as it was.", "In our tests the cohesive energies of 22 transition metals missed by 0.4 eV per atom on average, and a compound carries its elements' errors in proportion.", "The states at the Fermi level are averaged over about 0.1 eV.", "The formation energy is relative to bcc Ba, fcc Au and hcp Zn.", "Our list of phases has no other structure of this formula, so none was compared."], "structure": {"cell": {"a": 4.3, "b": 11.826, "c": 7.769}, "sites": [["Ba", "4c", 0, 0.0463, 0.25], ["Au", "4c", 0, 0.7735, 0.25], ["Zn", "8f", 0, 0.3191, 0.0614]], "relaxed_in": "r²SCAN", "before_relaxation": {"source": "a calculated one from the Alexandria database", "space_group": "Cmcm", "cell": {"a": 4.377, "b": 11.914, "c": 7.789}, "sites": [["Ba", "4c", 0, 0.0495, 0.25], ["Au", "4c", 0, 0.774, 0.25], ["Zn", "8f", 0, 0.3263, 0.0612]]}}, "values": {"formation_energy_eV_per_atom": -0.431, "energy_above_hull_meV_per_atom": 58, "cohesive_energy_eV_per_atom": 2.53, "band_gap_eV": 0.0, "states_at_fermi_level_per_eV_per_atom": 0.51, "unenhanced_sommerfeld_coefficient_mJ_per_K2_per_mol_of_atoms": 1.2, "density_g_per_cm3": 7.82, "volume_Å3_per_atom": 24.69, "magnetic_order": "none", "formation_energy_with_spin_orbit_eV_per_atom": -0.443, "band_gap_with_spin_orbit_eV": 0.0, "states_at_fermi_level_with_spin_orbit_per_eV_per_atom": 0.51, "dimensions_of_bonding": 3, "is_polar": false, "nearest_neighbours_Å": {"Au–Zn": 2.66, "Ba–Au": 3.23}, "neighbours": {"Ba": "3 Au (1 at 3.23 and 2 at 3.44 Å), 10 Zn (2 at 3.54, 4 at 3.61 and 4 at 3.74 Å) and 2 Ba at 4.04 Å", "Au": "6 Zn at 2.66 Å and 3 Ba (1 at 3.23 and 2 at 3.44 Å)", "Zn": "3 Au at 2.66 Å, 3 Zn (2 at 2.86 and 1 at 2.93 Å) and 5 Ba (1 at 3.54, 2 at 3.61 and 2 at 3.74 Å)"}, "lowest_mixture_of_other_formulas": [{"formula": "Ba3Au4Zn2", "space_group": "C2/m", "share_of_atoms": 0.562, "formation_energy_eV_per_atom": -0.676, "structure_is_from": "Alexandria"}, {"formula": "BaZn5", "space_group": "Cmcm", "share_of_atoms": 0.328, "formation_energy_eV_per_atom": -0.26, "structure_is_from": "the Materials Project"}, {"formula": "BaZn13", "space_group": "Fm-3c", "share_of_atoms": 0.109, "formation_energy_eV_per_atom": -0.216, "structure_is_from": "the Materials Project"}], "energy_above_that_mixture_meV_per_atom": 58}, "notes_on_the_results": {"notes": ["No lower state came from starting with parallel spins."]}, "run_times": {"relaxation_and_ground_state": ["The learned potential PET-MAD, first guess at the structure, which DFT may not use (8 atoms): 14 s on 4 vCPUs (AMD EPYC).", "Our DFT code, r²SCAN single point, 5 runs (8 atoms): from 9 s (162 k-points, light settings) to 32 s (540 k-points) on 4 vCPUs (Intel Xeon), summing to 1.7 min.", "Our DFT code, r²SCAN relaxation, 2 runs (8 atoms): 19 s (240 k-points, 6 steps) and 21 s (540 k-points, 5 steps) on 16 vCPUs (Intel Xeon).", "Our DFT code, r²SCAN single point with band energies (8 atoms, 240 k-points, bands at 217 k-points): 14 s on 16 vCPUs (Intel Xeon).", "Our DFT code, r²SCAN single point with density of states (8 atoms, 96 k-points, 768-point k-mesh for the density of states): 31 s on 4 vCPUs (Intel Xeon).", "Our DFT code, r²SCAN+SOC single point with density of states (8 atoms, 96 k-points, 768-point k-mesh for the density of states): 48 s on 16 vCPUs (Intel Xeon).", "Together these used 37 vCPU-minutes."]}}